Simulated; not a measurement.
{"formula": "Co3Pt5", "space_group": "Cmmm", "property": "surface energy and work function", "of": {"face": "(1 1 0)", "terminations": ["half a plane of CoPt, with CoPt at 1.32 Å and CoPt at 2.64 Å beneath it as cut", "half a plane of CoPt, with 2 Pt at 1.39 Å beneath it as cut"]}, "method": {"name": "r²SCAN on a slab", "program": "dft", "known_error": "In our r²SCAN tests on four faces of Fe and Ni, work functions were 0.25 to 1.0 eV too low, and Fe's mean surface energy matched measurement; other magnets' are untested."}, "notes": ["The slab was started in the crystal's magnetic order, and no other was tried at the face.", "The surface stress is rough: in our test on one face of a metal, it went from 0.8 to 1.9 N/m with the mesh and the thickness.", "The moments are sizes, for each element's outermost atoms, however deep those lie. Each is within a sphere whose radius is about 0.4 of its atom's shortest bond, so a change in that bond at the face changes the value by that alone.", "The cut leaves half of one plane on each side, and a face that ends in a whole plane can have very different values.", "The cut breaks 33.9 Co–Pt (2.63 to 2.78 Å), 19.3 Pt–Pt (2.71 to 2.77 Å) and 4.8 Co–Co (2.71 Å) bonds per nm², for the two new faces together.", "The slab's two sides differ, so its energy and stress are their means, and any pair of numbers is in the order of the terminations.", "The slab is bare and stoichiometric. A learned potential (PET-OMat) chose its cut and starting positions, from which r²SCAN relaxed it, with its middle held. A reconstruction may have been missed, and no other thickness was tried.", "The values leave out spin–orbit coupling.", "The remaining notes are on the crystal's structure and ground state.", "r²SCAN puts the magnetic metals Cr, Fe and Co too low in energy beside many of their compounds, so one that has been made can seem unstable, most of all where that element is among its competing phases.", "r²SCAN can give a metal moments that are too large, or that the real one lacks, and can choose the wrong order."], "caution": "The crystal's structure or ground state is in some doubt; see the notes after the results.", "values": {"mean_surface_energy_J_per_m2": 2.1, "work_function_eV": [4.78, 5.05], "mean_tensile_surface_stress_averaged_over_directions_N_per_m": 2.5, "outer_atoms_move_out_from_slab_middle_A": [{"Co": -0.19, "Pt": -0.09}, {"Co": -0.29, "Pt": -0.22}], "moment_within_spheres_of_topmost_atoms_μB": [{"Co": 2.28, "Pt": 0.37}, {"Co": 2.22, "Pt": 0.27}], "their_moment_within_spheres_in_the_crystal_μB": [{"Co": 2.24, "Pt": 0.4}, {"Co": 2.24, "Pt": 0.4}]}, "structure": {"cell": {"a": 7.619, "b": 7.713, "c": 3.814}, "sites": [["Co", "2a", 0, 0, 0], ["Co", "4j", 0, 0.25, 0.5], ["Pt", "2b", 0.5, 0, 0], ["Pt", "4e", 0.25, 0.25, 0], ["Pt", "4h", 0.2369, 0, 0.5]], "relaxed_in": "r²SCAN", "starting_structure": "a calculated one, made by putting other elements into a structure from the Materials Project or the Crystallography Open Database and relaxing it with the learned potential PET-OMat", "slab": {"atoms": 32, "thickness_A": 10.8, "surface_cell": {"a": 5.42, "b": 7.63, "gamma": 90.0}}}, "ground_state": {"method": "r²SCAN", "program": "dft", "energy_above_hull_meV_per_atom": 16, "magnetic_order": "ferromagnetic"}, "notes_on_the_results": {"notes": ["Another cut of this face gives 2.12 J/m², as the mean of its two sides.", "The remaining notes are on the crystal's structure and ground state.", "Another structure of this formula, one from Alexandria in space group P4/mmm, lies 16 meV per atom below the crystal.", "Spin–orbit coupling takes the ground state's density of states at the Fermi level from 0.62 to 0.81 per eV per atom. So large a change may come from a sharp peak, and is then unreliable."]}, "run_times": {"this_property": ["The learned potential PET-OMat, first guess at the structure, which DFT may not use (8 atoms): 7 s on 4 vCPUs (Intel Xeon).", "The learned potential PET-OMat, screening and relaxations of candidate slabs, 3 runs (at most 96 atoms): from 36 s (1 face) to 3.4 min (12 faces) on 16 vCPUs (AMD EPYC), summing to 4.7 min.", "r²SCAN relaxation in a fixed cell, 4 runs (spin-polarised, cell with vacuum): from 81 s (24 atoms, 50 k-points, 5 steps) to 3.9 min (32 atoms, 35 k-points, 7 steps) on 16 vCPUs, summing to 9.6 min.", "r²SCAN single point, 7 runs (spin-polarised): from 47 s (8 atoms, 1,800 k-points) to 4.3 min (40 atoms, 60 k-points, cell with vacuum) on 16 vCPUs (AMD EPYC), summing to 15 min.", "r²SCAN single point (8 atoms, 1,800 k-points, spin-polarised): 4.1 min on 4 vCPUs (AMD EPYC).", "Together these used 8.1 vCPU-hours.", "These runs were for 4 cuts of its faces together."]}}